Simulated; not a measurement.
{"formula": "LaScZn2", "space_group": "P4/mmm", "property": "magnetic ground state among collinear orders", "method": {"name": "r²SCAN", "program": "dft", "known_error": "On metals with no moment on V to Ni or in an f shell in our tests, it told rightly whether a magnet has a net moment or is an antiferromagnet in 4 of 7, gave moments to 7 of 18 that have no magnetic order, and made weak magnets' moments several times too large. Its competing phases and elements may have used any of our builds. Put on one zero, their energies agreed within 0.13 meV per atom in nine of ten, but about one magnetic run in fifty ended in another state."}, "notes": ["The moments are spins alone, and a site's is that within a sphere whose radius is about 0.4 of its atom's shortest bond.", "The polarisation is averaged over about 0.1 eV."], "caution": "Some of these results are doubtful; see the notes after them.", "values": {"magnetic_order": "ferromagnetic", "kind_of_order_is_decided_in_this_method": false, "net_moment_μB_per_formula_unit": 0.51, "magnetisation_T": 0.067, "site_moments_μB": {"La": 0.2, "Sc": 0.06}, "spin_polarisation_at_fermi_level_percent": 3, "list_of_orders": [{"order": "parallel spins", "energy_meV_per_magnetic_atom": 0}, {"order": "spins opposed in all of the La–La pairs at 7.28 Å", "energy_meV_per_magnetic_atom": 3.5}, {"order": "no moments", "energy_meV_per_magnetic_atom": 7.4}]}, "structure": {"cell": {"a": 3.493, "c": 7.264}, "sites": [["La", "1a", 0, 0, 0], ["Sc", "1b", 0, 0, 0.5], ["Zn", "2h", 0.5, 0.5, 0.3003]], "relaxed_in": "r²SCAN", "starting_structure": "a calculated one from the Alexandria database"}, "ground_state": {"method": "r²SCAN", "program": "dft", "energy_above_hull_meV_per_atom": 26}, "notes_on_the_results": {"notes": ["By their coarse meshes of k-points, the list's energies can be several meV off.", "The magnetic order is undecided, since the lowest states are too close to rank with confidence. One of them has opposed spins and no net moment, and the values are for another. DFT often gives a metal weak moments that the real one lacks, so this one's may not be real.", "No state is clearly lower than this one, of those found from seven collinear starts. The list's distances and energies, per La, are from rougher runs with fewer k-points, on the structure relaxed from parallel spins. With the full k-points, and relaxed only where that promised a gain, the best other state lies 2.6 meV per La higher. One rougher run, whose opposed spins are slight within the atomic spheres, ended 2.1 meV per La above parallel spins, and isn't counted among the other states."]}}